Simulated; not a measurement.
{"formula": "Cs3BP2", "space_group": "C2/c", "property": "infrared spectrum", "method": {"name": "r²SCAN+rVV10, from the harmonic vibrations at Γ and the Born charges, with the response to a field in r²SCAN", "program": "dft", "known_error": "In our tests of r²SCAN on 200 measured infrared and Raman lines of 41 crystals, half of the frequencies were within 1.6% and nine in ten within 7%, soft ones worst, but no intensity was compared with a measurement."}, "notes": ["By symmetry, the optical modes are 8Ag + 10Bg, seen in Raman spectra alone; and 7Au + 8Bu, seen in infrared spectra alone.", "Only a few kinds of bond are examined in naming a mode's motion, so it may also stretch others.", "The lines are at their harmonic, transverse frequencies. Stability away from Γ wasn't calculated. Intensities are areas, averaged over directions and for a mole of the formula as it's written. A relative one has the largest as 100, and is null where symmetry forbids the line. Brackets give the direction of the field that is absorbed. Only the main shares of the kinetic energy are given.", "The remaining notes are on the crystal's structure and ground state.", "The gap in r²SCAN+rVV10 is typically 20 to 30% too narrow, by our tests."], "values": {"infrared_active_lines": 15, "strongest_line_cm-1": 1134, "its_intensity_km_per_mol": 1844, "total_intensity_km_per_mol": 2470, "highest_polar_longitudinal_frequency_cm-1": 1169, "lines": [{"frequency_cm-1": 38, "symmetry": "Bg", "relative_intensity": null, "raman_active": true, "kinetic_energy": "Cs 96%"}, {"frequency_cm-1": 38, "symmetry": "Au (∥ b)", "relative_intensity": 0, "raman_active": false, "kinetic_energy": "Cs 99%"}, {"frequency_cm-1": 40, "symmetry": "Ag", "relative_intensity": null, "raman_active": true, "kinetic_energy": "Cs 96%"}, {"frequency_cm-1": 41, "symmetry": "Bu (⊥ b)", "relative_intensity": 0, "raman_active": false, "kinetic_energy": "Cs 98%"}, {"frequency_cm-1": 45, "symmetry": "Ag", "relative_intensity": null, "raman_active": true, "kinetic_energy": "Cs 99%"}, {"frequency_cm-1": 47, "symmetry": "Bg", "relative_intensity": null, "raman_active": true, "kinetic_energy": "Cs 90%"}, {"frequency_cm-1": 50, "symmetry": "Bu (⊥ b)", "relative_intensity": 0, "raman_active": false, "kinetic_energy": "Cs 97%"}, {"frequency_cm-1": 52, "symmetry": "Bg", "relative_intensity": null, "raman_active": true, "kinetic_energy": "Cs 99%"}, {"frequency_cm-1": 57, "symmetry": "Bg", "relative_intensity": null, "raman_active": true, "kinetic_energy": "Cs 95%"}, {"frequency_cm-1": 57, "symmetry": "Au (∥ b)", "relative_intensity": 0, "raman_active": false, "kinetic_energy": "Cs 97%"}, {"frequency_cm-1": 59, "symmetry": "Ag", "relative_intensity": null, "raman_active": true, "kinetic_energy": "Cs 91%"}, {"frequency_cm-1": 71, "symmetry": "Ag", "relative_intensity": null, "raman_active": true, "kinetic_energy": "Cs 93%"}, {"frequency_cm-1": 75, "symmetry": "Bg", "relative_intensity": null, "raman_active": true, "kinetic_energy": "Cs 65%, P 31%"}, {"frequency_cm-1": 76, "symmetry": "Bu (⊥ b)", "relative_intensity": 1, "raman_active": false, "kinetic_energy": "Cs 71%, P 28%"}, {"frequency_cm-1": 76, "symmetry": "Au (∥ b)", "relative_intensity": 0, "raman_active": false, "kinetic_energy": "Cs 96%"}, {"frequency_cm-1": 85, "symmetry": "Bu (⊥ b)", "relative_intensity": 5, "raman_active": false, "kinetic_energy": "P 58%, Cs 36%"}, {"frequency_cm-1": 94, "symmetry": "Bg", "relative_intensity": null, "raman_active": true, "kinetic_energy": "P 63%, Cs 34%"}, {"frequency_cm-1": 105, "symmetry": "Ag", "relative_intensity": null, "raman_active": true, "kinetic_energy": "P 97%", "motion": "turns BP₂ groups"}, {"frequency_cm-1": 107, "symmetry": "Au (∥ b)", "relative_intensity": 3, "raman_active": false, "kinetic_energy": "P 94%", "motion": "turns BP₂ groups"}, {"frequency_cm-1": 117, "symmetry": "Bu (⊥ b)", "relative_intensity": 9, "raman_active": false, "kinetic_energy": "P 79%", "motion": "shifts BP₂ groups"}, {"frequency_cm-1": 119, "symmetry": "Ag", "relative_intensity": null, "raman_active": true, "kinetic_energy": "P 77%, Cs 18%", "motion": "shifts BP₂ groups"}, {"frequency_cm-1": 122, "symmetry": "Bg", "relative_intensity": null, "raman_active": true, "kinetic_energy": "P 76%, Cs 17%"}, {"frequency_cm-1": 124, "symmetry": "Bu (⊥ b)", "relative_intensity": 6, "raman_active": false, "kinetic_energy": "P 81%, Cs 15%"}, {"frequency_cm-1": 124, "symmetry": "Au (∥ b)", "relative_intensity": 7, "raman_active": false, "kinetic_energy": "P 77%, Cs 19%", "motion": "shifts BP₂ groups"}, {"frequency_cm-1": 133, "symmetry": "Bg", "relative_intensity": null, "raman_active": true, "kinetic_energy": "P 89%", "motion": "shifts BP₂ groups"}, {"frequency_cm-1": 370, "symmetry": "Ag", "relative_intensity": null, "raman_active": true, "kinetic_energy": "B 91%", "motion": "bends BP₂ groups"}, {"frequency_cm-1": 371, "symmetry": "Au (∥ b)", "relative_intensity": 1, "raman_active": false, "kinetic_energy": "B 91%", "motion": "bends BP₂ groups"}, {"frequency_cm-1": 381, "symmetry": "Bg", "relative_intensity": null, "raman_active": true, "kinetic_energy": "B 92%", "motion": "bends BP₂ groups"}, {"frequency_cm-1": 383, "symmetry": "Bu (⊥ b)", "relative_intensity": 1, "raman_active": false, "kinetic_energy": "B 92%", "motion": "bends BP₂ groups"}, {"frequency_cm-1": 499, "symmetry": "Ag", "relative_intensity": null, "raman_active": true, "kinetic_energy": "P 100%", "motion": "stretches B–P symmetrically"}, {"frequency_cm-1": 499, "symmetry": "Au (∥ b)", "relative_intensity": 0, "raman_active": false, "kinetic_energy": "P 100%", "motion": "stretches B–P symmetrically"}, {"frequency_cm-1": 1134, "symmetry": "Bu (⊥ b)", "relative_intensity": 100, "raman_active": false, "kinetic_energy": "B 85%, P 15%", "motion": "stretches B–P antisymmetrically"}, {"frequency_cm-1": 1138, "symmetry": "Bg", "relative_intensity": null, "raman_active": true, "kinetic_energy": "B 85%, P 15%", "motion": "stretches B–P antisymmetrically"}]}, "structure": {"cell": {"a": 9.76, "b": 9.581, "c": 9.824, "beta": 109.77}, "sites": [["Cs", "4e", 0, 0.1593, 0.25], ["Cs", "8f", 0.2032, 0.4495, 0.9823], ["B", "4e", 0, 0.788, 0.25], ["P", "8f", 0.1188, 0.2142, 0.6481]], "relaxed_in": "r²SCAN+rVV10", "starting_structure": "a measured one from the Crystallography Open Database"}, "ground_state": {"method": "r²SCAN+rVV10", "program": "dft", "energy_above_hull_meV_per_atom": 0, "magnetic_order": "none"}, "notes_on_the_results": {"notes": ["The Born charges, as means over directions and each element's atoms, are 1.19 for Cs, 0.65 for B and −2.11 for P. A line's dipole needn't follow from the mean Born charges, since their principal values run from −0.89 to 3.67 for B and from −3.51 to −1.37 for P."]}, "run_times": {"this_property": ["r²SCAN+rVV10 finite-difference Γ-point phonons with their ground state (12 atoms, 36 k-points): 67 s on 16 vCPUs (AMD EPYC).", "r²SCAN DFPT permittivity and Born charges with their ground state (12 atoms, 36 k-points, further k-points of its own for the field's response): 24 s on 16 vCPUs (AMD EPYC).", "Together these used 24 vCPU-minutes."]}}